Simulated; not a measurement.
{"formula": "Hf2GaC", "space_group": "R3m", "property": "optical response and colour of a metal", "method": {"name": "r²SCAN", "program": "dft", "known_error": "In our tests on 21 metals, its reflectance near 633 nm missed the measured one by 4 percentage points in the median, but by 19 to 28 in copper, TiN and AuAl₂, and in an earlier test by 38 in VN."}, "notes": ["The spectrum is that of independent particles, without local fields or spin–orbit coupling. The free electrons' damping isn't calculated, but taken as 0.1 eV. The transitions between bands are smeared by 0.1 eV, and their lifetimes, which would smooth peaks and dips, are left out.", "A reflectance is a flat surface's at normal incidence, and the colour is that of its mirror reflection in daylight. They and ε are means over polarisations. The film is free-standing and has that mean ε, and the sunlight is AM1.5G. The sphere is far smaller than the wavelength, and a value for a range is a mean over photon energy.", "The lowest plasmon is taken as the first energy at which ε₁ rises through zero with an ε₂ under 2, or under 5 if that zero is sharp. The strongest peak of energy loss can lie far higher. Over 8 eV ε₁ often grazes zero, so the plasmon can be many eV wide, and another zero could have counted. Its energy hasn't been tested against measurement."], "caution": "The crystal's structure or ground state is in some doubt; see the notes after the results.", "values": {"unscreened_plasma_energy_of_free_electrons_eV": 4.15, "least_unscreened_plasma_energy_over_polarisations_eV": 1.67, "polarisation_of_plasmon_and_onset": "across c", "lowest_plasmon_eV": 17.87, "interband_onset_eV": null, "reflectance_percent": {"450 nm": 41, "550 nm": 42, "633 nm": 49, "650 nm": 49}, "permittivity_at_633_nm": {"ε1": 0.37, "ε2": 16}, "interband_ε2": {"0.5 eV": 37, "0.75 eV": 38, "1 eV": 25, "1.25 eV": 16, "1.5 eV": 18, "2 eV": 15, "3 eV": 12, "5 eV": 8.7}, "colour_CIELAB": {"L*": 72, "a*": 4, "b*": 3, "C*": 5}, "sunlight_absorbed_by_an_opaque_piece_percent": 47, "daylight_through_a_10_nm_film_percent": 34, "width_of_hyperbolic_range_eV": 0.14, "absorption_of_a_small_sphere_in_water_um2_per_um3": {"400 to 700 nm": 16, "700 to 1350 nm": 6.7}, "mean_interband_ε2_from_800_to_2500_nm": 26}, "structure": {"cell": {"a": 3.265, "c": 21.13}, "sites": [["Hf", "3a", 0, 0, 0], ["Hf", "3a", 0, 0, 0.2152], ["Ga", "3a", 0, 0, 0.4411], ["C", "3a", 0, 0, 0.6093]], "relaxed_in": "r²SCAN", "starting_structure": "a calculated one from the Alexandria database"}, "ground_state": {"method": "r²SCAN", "program": "dft", "energy_above_hull_meV_per_atom": 58, "magnetic_order": "none"}, "notes_on_the_results": {"notes": ["The free electrons' plasma energy is 4.15 eV (4.9 across c and 1.7 along c). The plasmon is given for light polarised across c, where the crystal conducts best. That polarisation's ε₁ first rises through zero at 1.71 eV, but with an ε₂ of 12 that is too damped to count as a plasmon. The lowest zero that is sharp, or has little loss, is the plasmon at 17.87 eV.", "Up to 8 eV, the mean ε₂ of the transitions between bands has a local peak of 38 at 0.7 eV. For light polarised across c, the ε₂ of the transitions between bands is already over 1 at 0.3 eV, the lowest energy that is looked at, so no onset is given. A clear window, in which it stays under 1 just above the plasmon, is looked for only where the plasmon lies under 5 eV.", "At 633 nm, by axis, ε is 0.93 + 13i across c and −0.73 + 20i along c. Depending on the polarisation, it reflects 46% across c and 55% along c, a contrast of 9 points.", "The absorption of a small sphere of it in water has no strong, clear peak between 0.5 and 5 eV, but rises to 55 μm² per μm³ by 5 eV. The sphere's plasmon needs ε₁ near −3.5 and a small ε₂.", "From 0.3 eV, the lowest energy that is looked at, to 0.44 eV the crystal is hyperbolic: ε₁ is negative for one polarisation and positive for another, and in both larger in size than ε₂. The loss matters least at 0.34 eV, where ε is −128 + 91i across c and 28 + 21i along c. Its upper end is set by the negative ε₁, and just beyond it ε is −70 + 71i across c.", "The remaining notes are on the crystal's structure and ground state.", "Another structure of this formula, one built by analogy with a form of Hf₂InC, in space group P6_3/mmc, lies 38 meV per atom below the crystal."]}, "run_times": {"this_property": ["r²SCAN single point with independent-particle optics (4 atoms, 968 k-points, 66 bands, k·p interpolation between the k-points): 43 s on 4 vCPUs (AMD EPYC)."]}}